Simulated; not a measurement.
{"formula": "Hf5C4N", "space_group": "Immm", "property": "dilute substitutional solute", "of": {"solute": "Al"}, "method": {"name": "r²SCAN supercell, relaxed in a fixed cell and corrected for its strain", "program": "dft", "known_error": "In pure non-magnetic metals, plain r²SCAN missed 22 measured heats of solution by 0.13 eV on average and up to 0.5, 32 changes of volume by 0.6 Å³ and up to 3.8, with transition metals' the worst, and 18 bindings with a vacancy by 0.07 eV and up to 0.2, and all three heats at saturation were 0.3 to 0.7 eV too high; no compound was checked."}, "notes": ["One atom of Al took the place of one of Hf or C or N in a supercell of 60 atoms that repeats every 9.8 Å, and the atoms were relaxed in the fixed cell. Each of six unlike sites was calculated.", "An element's sites are numbered in the order in which the structure lists them.", "The values leave out spin–orbit coupling."], "structure": {"cell": {"a": 3.268, "b": 4.615, "c": 16.346}, "sites": [["Hf", "2a", 0, 0, 0], ["Hf", "4i", 0, 0, 0.2], ["Hf", "4i", 0, 0, 0.3982], ["C", "4j", 0.5, 0, 0.0986], ["C", "4j", 0.5, 0, 0.3018], ["N", "2d", 0.5, 0, 0.5]], "relaxed_in": "r²SCAN", "starting_structure": "a calculated one from the Alexandria database"}, "values": {"replaces": "Hf", "site": ["Hf", "4i", 0, 0, 0.3982], "heat_of_solution_from_its_element_eV": 0.97, "chemical_potential_of_the_replaced_atom_for_that_heat_from_its_element_eV": -2.23, "heat_of_solution_at_saturation_eV": 2.23, "change_of_volume_Å3_per_solute_atom": -3.5}, "ground_state": {"method": "r²SCAN", "program": "dft", "energy_above_hull_meV_per_atom": 0, "magnetic_order": "none"}, "notes_on_the_results": {"notes": ["Its heat of solution on Hf3 is 0.97 eV, counted from fcc Al (space group Fm-3m). That is for the growth of the host that favours the solute most, with a chemical potential, counted from the element at 0 K, of −2.23 eV for Hf, in equilibrium with elemental C and solid Hf₃C₂N from Alexandria. The heat would be 1.07 eV on Hf1, 1.34 eV on Hf2, 4.10 eV on C1, 4.23 eV on C2 and 4.34 eV on N, in the growth that favours each. So those differences needn't be site preferences. The Al prefers the site of Hf3 to that of C1 by 5.05 eV where the host is grown poorest in Hf, and the site of Hf3 to that of C1 by 1.21 eV where it is poorest in C or N. At saturation the heat on Hf3 is 2.23 eV, with chemical potentials, counted from the elements at 0 K, of −0.20 eV for Al and −1.16 eV for Hf, in equilibrium with solid Hf₆C₅N from Alexandria and solid AlN from the Materials Project. That heat depends on how stable solid Hf₆C₅N really is, for which only a predicted structure was used. The higher the heat at saturation, the less dissolves.", "With the Al on Hf3, relaxing moves the nearest atoms: 4 C by 0.04 Å inwards on average; 2 N by 0.02 Å outwards. The Al ends 0.16 Å off the site, and as nearest neighbours has 4 C at 2.14 to 2.26 Å and 2 N at 2.47 Å. By the cell's stress and the host's bulk modulus, each atom of Al would shrink the crystal by 3.5 Å³, or 29% of a mean atom's volume. This state has no moments, and no run started with one on the solute.", "On Hf1 the Al would change the volume by −4.1 Å³, and has 4 C at 2.25 Å and 2 N at 2.31 Å. On Hf2 it would change the volume by −3.8 Å³, and has 6 C at 2.28 to 2.31 Å. On C1 it would change the volume by +12.1 Å³, and has 6 Hf at 2.49 Å. On C2 it would change the volume by +12.4 Å³, and has 6 Hf at 2.49 Å. On N it would change the volume by +14.0 Å³, and has 6 Hf at 2.50 Å.", "No site between the atoms was calculated. Each cell was relaxed again after the Al had been pushed 0.3 Å off its place, so that no symmetry could hold it. That gained no more than 0.02 eV. A lower form may still have been missed. Zero-point motion and the entropy of vibrations are left out."]}, "run_times": {"this_property": ["Choice of a supercell: 3 s on 16 vCPUs (AMD EPYC).", "r²SCAN single point (10 atoms, 1,296 k-points): 1.7 min on 4 vCPUs (Intel Xeon 6975P-C).", "r²SCAN single point, 8 runs: from 20 s (10 atoms, 1,296 k-points) to 5.6 min (60 atoms, 216 k-points) on 16 vCPUs, summing to 29 min.", "r²SCAN relaxation in a fixed cell, 18 runs (60 atoms, 3×3×3 k-mesh): from 34 s (4 steps) to 2.9 min (5 steps) on 16 vCPUs, summing to 26 min.", "Together these used 15 vCPU-hours.", "Its runs, timed or not, include those on the perfect crystal, but not any shared ones behind its elements' energies and its competing phases."]}}